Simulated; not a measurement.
{"formula": "V5B2P", "space_group": "I4/mcm", "property": "optical response and colour of a metal", "method": {"name": "r²SCAN", "program": "dft", "known_error": "In our tests on 21 metals, its reflectance near 633 nm missed the measured one by 4 percentage points in the median, but by 19 to 28 in copper, TiN and AuAl₂, and in an earlier test by 38 in VN."}, "notes": ["The spectrum is that of independent particles, without local fields or spin–orbit coupling. The free electrons' damping isn't calculated, but taken as 0.1 eV. The transitions between bands are smeared by 0.1 eV, and their lifetimes, which would smooth peaks and dips, are left out.", "A reflectance is a flat surface's at normal incidence, and the colour is that of its mirror reflection in daylight. They and ε are means over polarisations. The film is free-standing and has that mean ε, and the sunlight is AM1.5G. The sphere is far smaller than the wavelength, and a value for a range is a mean over photon energy.", "The lowest plasmon is taken as the first energy at which ε₁ rises through zero with an ε₂ under 2, or under 5 if that zero is sharp. The strongest peak of energy loss can lie far higher. Over 8 eV ε₁ often grazes zero, so the plasmon can be many eV wide, and another zero could have counted. Its energy hasn't been tested against measurement."], "structure": {"cell": {"a": 5.706, "c": 10.553}, "sites": [["V", "4c", 0, 0, 0], ["V", "16l", 0.1694, 0.6694, 0.14], ["B", "8h", 0.3849, 0.8849, 0], ["P", "4a", 0, 0, 0.25]], "relaxed_in": "r²SCAN", "starting_structure": "a calculated one from the Alexandria database"}, "values": {"unscreened_plasma_energy_of_free_electrons_eV": 2.86, "least_unscreened_plasma_energy_over_polarisations_eV": 2.78, "polarisation_of_plasmon_and_onset": "none, as they are those of the mean ε", "lowest_plasmon_eV": 22.59, "interband_onset_eV": null, "reflectance_percent": {"450 nm": 51, "550 nm": 54, "633 nm": 54, "650 nm": 54}, "permittivity_at_633_nm": {"ε1": 3.2, "ε2": 24}, "interband_ε2": {"0.5 eV": 76, "0.75 eV": 58, "1 eV": 45, "1.25 eV": 33, "1.5 eV": 30, "2 eV": 24, "3 eV": 16, "5 eV": 11}, "colour_CIELAB": {"L*": 78, "a*": 1, "b*": 3, "C*": 3}, "sunlight_absorbed_by_an_opaque_piece_percent": 42, "daylight_through_a_10_nm_film_percent": 20, "width_of_hyperbolic_range_eV": 0.0, "absorption_of_a_small_sphere_in_water_um2_per_um3": {"400 to 700 nm": 13, "700 to 1350 nm": 4.5}, "mean_interband_ε2_from_800_to_2500_nm": 46}, "ground_state": {"method": "r²SCAN", "program": "dft", "energy_above_hull_meV_per_atom": 0, "magnetic_order": "none"}, "notes_on_the_results": {"notes": ["The free electrons' plasma energy is 2.86 eV (2.8 across c and 3.0 along c). The mean ε₁ first rises through zero at 0.53 eV, but with an ε₂ of 79 that is too damped to count as a plasmon. The lowest zero that is sharp, or has little loss, is the plasmon at 22.59 eV.", "The mean ε₂ of the transitions between bands is already over 1 at 0.3 eV, the lowest energy that is looked at, so no onset is given. A clear window, in which it stays under 1 just above the plasmon, is looked for only where the plasmon lies under 5 eV.", "At 633 nm, depending on the polarisation, it reflects 55% across c and 52% along c, a contrast of 3 points.", "The absorption of a small sphere of it in water has no strong, clear peak between 0.5 and 5 eV, but rises to 47 μm² per μm³ by 5 eV. The sphere's plasmon needs ε₁ near −3.5 and a small ε₂.", "From 0.44 eV to 1.67 eV, ε₁ is negative for one polarisation and positive for another, and that is the widest of several such stretches. But to count as hyperbolic it has to be larger in size than ε₂ in both, and no such range is 0.05 eV wide. Within that stretch it comes nearest at 1.31 eV, where ε is 4.4 + 34i across c and −4.0 + 29i along c."]}, "run_times": {"this_property": ["r²SCAN single point with independent-particle optics (16 atoms, 392 k-points, 196-point k-mesh for the optics, 185 bands, k·p interpolation between the k-points): 77 s on 4 vCPUs (AMD EPYC)."]}}